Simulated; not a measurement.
{"material": "amorphous HfAl₂O₅", "defect": "Zr in place of Al", "method": "These results are calculated by density functional theory, in the hybrid HSE06 unless a key names another functional. The film is modelled by 6 periodic cells, with no surface, which were chosen from 8 for a low energy and a wide gap. First the learned potential PET-MAD-S 1.6 quenched them from the melt at about 70 K/ps, with springs to keep hot anions from pairing. r²SCAN then aged each by keeping whichever of over 100 local disturbances lowered it, and r²SCAN+rVV10 relaxed it to zero stress. Plain r²SCAN then relaxed its atoms once more. Each site is a random Al atom of a cell. The film only relaxes about the defect, and isn't melted or annealed with it, so an impurity that was there during growth may be bonded otherwise. Our plane-wave PAW DFT code relaxed each charge at fixed volume and spin, first in r²SCAN (500 eV) from distorted starts and from the neighbouring charges' structures, and then in HSE06 (450 eV) from the best of those, at the k-point (¼, ¼, ¼), with Γ too for the band edges. Spin–orbit coupling and zero-point motion are left out. Charged cells have Kumagai and Oba's correction, and vertical levels that of Gake et al., both in our own code, with the film's dielectric constants from perturbation theory in r²SCAN, at Γ in one to three of its cells.", "known_error": "In our tests, mostly on vacancies, H and main-group guests in oxides and nitrides, a site's thermodynamic level in HSE06 moved by 0.05 eV in VASP at the same structures (root mean square), by 0.2 in a cell four times as large, and by 0.2 with 60% more starts, which moved a mean of six sites by 0.1. Most hardly moved, and a few by 1 eV or more. Those starts moved HSE06's vertical levels by 0.4 eV, and formation energies in both HSE06 and r²SCAN by 0.2, apart from two sites in Si₃N₄. Where we compared them, HSE06's gaps of such cells lay from about 1.5 eV under measured ones (SiO₂ and AlN) to about 1 over (Nb₂O₅), so whether a level near an edge is in a real film's gap isn't settled.", "check_against_measurements": "In HSE06, eleven vertical levels in amorphous oxides were 0.9 eV from measured absorption, photoemission and detrapping energies (root mean square), which misses our bar of 0.6, though an absorption also has the attraction that these leave out. The error in a change was 1.2 eV, against 2.1 for predicting none. HSE06's thermodynamic levels in two silicate glasses failed against redox potentials in melts: under 80% of pairs were in order, and changes were worse than predicting none. A melt compensates each charge and these cells don't, and the errors follow the defect's charge, by about 1 eV for each unit.", "definitions": "A level is the Fermi level at which two relaxed charges are equal in energy, whatever barrier lies between them. A vertical level keeps the atoms of its first charge, and has no attraction between electron and hole. Each method's edges are its own highest filled and lowest empty levels of the same cell with nothing added. They can be tail states, and they and the film's own traps can lie on the miscoordinated atoms that a fast quench leaves. U is the level at which a charge gains an electron less that at which it loses one. It is given only at sites where every carrier is on or beside the defect, and the spin on the Zr changes in both steps with no bond between anions made or broken, so its mean needn't be the difference of the mean levels. A carrier counts as spread if under about half of it lies in a sphere of 15 atoms' volume. So small a cell can't hold a shallow, hydrogen-like state. A state with no unpaired electron is spin-restricted. Each method has its own state of each charge, which is the lowest that it found, except that one with a spread carrier has to be 0.7 eV lower to count, and one with a carrier trapped elsewhere 0.5 eV. Charges that weren't tried can be lower, as the film itself can trap further carriers. A bond is any contact within 0.45 Å of the covalent radii's sum that no third atom bridges at over 80°. Formation energies have the Fermi level at the method's own valence edge, and exchange atoms with ω-Zr and fcc Al. They leave out what the glass itself gained, where undoing the defect shows a gain. If the Zr held all the change, its formal valence would be the charge plus 3. An atom's spin or share is that in its Voronoi cell.", "charges_tried": ["+1", "0", "−1"], "site": "2 of 6", "place_angstrom": [10.55, 3.86, 3.59], "bonds_of_the_Al_that_was_there_in_r2scan": "O at 1.76, O at 1.77, O at 1.78, O at 1.82 Å", "the_host_cells_atoms_by_number_of_bonds_in_r2scan": {"Al": {"4": 13, "5": 8, "6": 7}, "Hf": {"6": 6, "7": 7, "8": 1}, "O": {"2": 2, "3": 49, "4": 19}}, "structure_before_relaxing_made_from_the_r2scan_host": {"lattice_angstrom": [[10.732, -0.236, -0.228], [-0.23, 10.615, 0.02], [-0.227, 0.023, 10.949]], "positions_angstrom": {"Al1": [4.7, 9.43, 9.65], "Al2": [2.92, 1.14, 8.83], "Al3": [5.49, 3.4, 0.52], "Al4": [5.31, 6.59, 3.25], "Al5": [2.24, 4.52, 8.93], "Al6": [5.73, 9.26, 7.14], "Al7": [6.22, 8.2, 0.74], "Al8": [2.58, 7.55, 4.81], "Al9": [5.25, 9.54, 4.17], "Al10": [9.05, 7.23, 0.06], "Al11": [7.95, 2.32, 3.15], "Al12": [4.5, 2.11, 3.25], "Al13": [7.86, 7.38, 3.32], "Al14": [5.04, 6.18, 6.59], "Al15": [5.91, 1.43, 9.15], "Al16": [9.43, 2.27, 7.7], "Al17": [-0.6, 1.37, 5.15], "Al18": [4.65, 0.27, 1.13], "Al19": [2.67, 4.89, 3.55], "Al20": [5.08, 3.78, 8.22], "Al21": [0.62, 2.43, 10.45], "Al22": [8.09, 4.91, 1.52], "Al23": [1.06, 1.83, 2.57], "Al24": [8.66, 4.99, 9.36], "Al25": [5.43, 4.01, 4.84], "Al26": [6.66, 6.83, 8.88], "Al27": [0.74, 5.28, 6.14], "Hf28": [8.53, -0.19, 9.1], "Hf29": [0.55, 10.45, 7.16], "Hf30": [2.9, 3.01, 6.3], "Hf31": [6.69, 1.67, 5.87], "Hf32": [3.79, 6.57, 0.07], "Hf33": [2.6, 7.97, 8.03], "Hf34": [10.46, 7.96, 4.89], "Hf35": [9.47, 9.7, 1.72], "Hf36": [1.23, 9.52, 10.48], "Hf37": [2.37, 10.08, 3.18], "Hf38": [0.43, 5.35, 0.76], "Hf39": [8.85, 2.06, 0.38], "Hf40": [9.8, 7.6, 8.19], "Hf41": [8.47, 5.2, 6.17], "O42": [7.37, 1.32, 10.04], "O43": [5.61, 3.12, 9.79], "O44": [8.56, 1.0, 2.12], "O45": [9.34, 3.96, -0.15], "O46": [6.26, 10.12, 8.63], "O47": [1.96, 6.53, 0.77], "O48": [9.52, 6.05, 1.44], "O49": [4.96, 7.33, 1.59], "O50": [9.13, 8.64, 3.42], "O51": [10.24, 9.81, 8.72], "O52": [1.07, 6.51, 4.94], "O53": [5.51, 7.72, 10.0], "O54": [2.69, 1.59, 3.19], "O55": [4.2, 3.96, 3.42], "O56": [10.38, 6.22, 6.79], "O57": [1.9, 4.11, 4.96], "O58": [4.45, 4.78, 0.48], "O59": [4.18, 9.16, 7.9], "O60": [0.35, -0.11, 5.1], "O61": [10.02, 4.21, 5.24], "O62": [8.95, 3.92, 7.9], "O63": [4.89, 0.15, 2.99], "O64": [1.16, 4.1, 10.24], "O65": [5.64, 5.45, 8.22], "O66": [8.44, 1.53, 4.71], "O67": [5.61, 9.82, 0.44], "O68": [3.46, 6.46, 3.61], "O69": [-0.24, 8.7, 0.62], "O70": [7.01, 5.95, 2.56], "O71": [1.09, 4.65, 2.64], "O72": [3.33, 3.12, 8.55], "O73": [2.4, 1.25, 7.08], "O74": [1.44, 8.68, 6.45], "O75": [8.18, 8.29, 9.41], "O76": [8.15, 6.2, 7.97], "O77": [7.16, 3.35, 1.19], "O78": [6.3, 2.51, 3.73], "O79": [7.91, 8.2, 1.21], "O80": [7.03, 3.76, 5.82], "O81": [9.57, 8.8, 6.56], "O82": [0.73, 0.12, 2.37], "O83": [0.29, 2.5, 1.15], "O84": [4.73, 2.02, 1.36], "O85": [9.45, 0.06, -0.01], "O86": [5.92, 10.25, 5.67], "O87": [3.42, 6.95, 6.39], "O88": [2.99, 6.09, 9.05], "O89": [5.65, 2.14, 7.56], "O90": [9.93, 6.18, 9.88], "O91": [-0.16, 1.77, 6.82], "O92": [1.49, 4.33, 7.38], "O93": [4.53, 2.18, 5.2], "O94": [6.24, 8.18, 3.67], "O95": [9.89, 1.83, 9.33], "O96": [4.4, 0.63, 9.7], "O97": [8.98, 3.76, 2.75], "O98": [2.82, 10.04, 1.22], "O99": [1.99, 10.06, 8.61], "O100": [8.11, 1.12, 7.39], "O101": [6.15, 7.59, 7.14], "O102": [7.46, 5.95, 10.43], "O103": [1.76, 1.18, 10.21], "O104": [3.13, 8.56, 10.18], "O105": [1.31, 8.53, 3.74], "O106": [0.9, 7.92, 9.18], "O107": [0.13, 2.37, 3.92], "O108": [3.63, 9.02, 4.52], "O109": [5.69, 5.81, 4.9], "O110": [8.69, 6.62, 4.74], "O111": [4.43, 4.34, 6.48], "Zr112": [10.55, 3.86, 3.59]}}, "gap_in_hse06_ev": 5.89, "gap_in_r2scan_ev": 4.81, "levels": [{"charges": "+1/0", "above_valence_edge_in_hse06_ev": 4.78, "below_conduction_edge_in_hse06_ev": 1.11, "above_valence_edge_in_r2scan_ev": 3.88}, {"charges": "0/−1", "above_valence_edge_in_hse06_ev": 4.96, "below_conduction_edge_in_hse06_ev": 0.93, "above_valence_edge_in_r2scan_ev": 4.08}], "vertical_levels": [{"from_charge": "+1", "to_charge": "0", "above_valence_edge_in_hse06_ev": 6.18, "below_conduction_edge_in_hse06_ev": -0.3, "notes_on_hse06": ["Here it lies within the conduction band."]}, {"from_charge": "0", "to_charge": "+1", "above_valence_edge_in_hse06_ev": 2.96, "below_conduction_edge_in_hse06_ev": 2.93}, {"from_charge": "−1", "to_charge": "0", "above_valence_edge_in_hse06_ev": 3.85, "below_conduction_edge_in_hse06_ev": 2.04}], "u_by_charge_in_hse06_ev": {"0": 0.18}, "states_in_hse06": [{"charge": "+1", "unpaired_electrons": 0, "lowest_of_the_charges_tried_at_fermi_levels": "below 4.78 eV", "formation_energy_in_r2scan_ev": -3.16, "correction_included_in_hse06_ev": 0.3, "bonds_of_the_added_Zr": "O at 1.99, O at 2.05, O at 2.09, O at 2.15, O at 2.21, O at 2.32, O at 2.57 Å", "unpaired_electrons_tried_in_either_method": [0], "starts": {"HSE06": 1, "r²SCAN": 7}, "largest_force_ev_per_angstrom": 0.016, "relaxed_positions_of_atoms_that_moved_over_0.15_angstrom": {"Al11": [7.99, 2.2, 3.25], "Al17": [-0.5, 1.52, 5.17], "Al19": [2.85, 4.8, 3.47], "Hf38": [0.56, 5.36, 0.65], "O48": [9.81, 5.71, 1.78], "O52": [0.87, 6.4, 4.81], "O55": [4.39, 3.95, 3.38], "O61": [10.0, 4.17, 5.43], "O71": [1.42, 4.54, 2.42], "O78": [6.34, 2.25, 3.76], "O97": [8.75, 3.75, 2.86], "O102": [7.57, 5.95, 10.7], "O107": [0.1, 2.58, 3.9], "Zr112": [10.51, 4.46, 3.47]}}, {"charge": "0", "unpaired_electrons": 1, "carriers": "on or beside the defect", "lowest_of_the_charges_tried_at_fermi_levels": "above 4.78 eV and below 4.96 eV", "formation_energy_in_r2scan_ev": 0.73, "bonds_of_the_added_Zr": "O at 2.06, O at 2.08, O at 2.12, O at 2.14, O at 2.27, O at 2.37 Å", "atoms_with_most_spin": [{"atom": "Zr112", "spin": 0.43}, {"atom": "Hf38", "spin": 0.28, "from_the_added_atom_angstrom": 3.1, "bonds": "O at 1.96, O at 2.17, O at 2.20, O at 2.21, O at 2.22, O at 2.23, O at 2.79 Å"}], "other_minima": [{"uncorrected_energy_over_this_in_hse06_ev": 0.12, "unpaired_electrons": 1}], "unpaired_electrons_tried_in_either_method": [1], "starts": {"HSE06": 2, "r²SCAN": 10}, "largest_force_ev_per_angstrom": 0.043, "relaxed_positions_of_atoms_that_moved_over_0.15_angstrom": {"Al11": [8.08, 2.23, 3.25], "Al12": [4.65, 2.02, 3.26], "Al17": [-0.44, 1.48, 5.16], "Al19": [3.01, 4.69, 3.36], "Al23": [1.19, 2.03, 2.53], "Al27": [0.65, 5.37, 6.28], "O52": [0.94, 6.33, 4.8], "O55": [4.58, 3.92, 3.35], "O57": [2.1, 4.07, 4.79], "O61": [9.98, 4.19, 5.44], "O66": [8.58, 1.52, 4.81], "O71": [1.64, 4.25, 2.31], "O78": [6.43, 2.05, 3.72], "Zr112": [10.78, 4.31, 3.48]}}, {"charge": "−1", "unpaired_electrons": 2, "carriers": "on or beside the defect", "lowest_of_the_charges_tried_at_fermi_levels": "above 4.96 eV", "formation_energy_in_r2scan_ev": 4.81, "correction_included_in_hse06_ev": -0.06, "bonds_of_the_added_Zr": "O at 2.12, O at 2.13, O at 2.19, O at 2.29, O at 2.38, O at 2.40, O at 2.83 Å", "atoms_with_most_spin": [{"atom": "Zr112", "spin": 0.94}, {"atom": "Hf38", "spin": 0.49, "from_the_added_atom_angstrom": 2.9, "bonds": "O at 1.97, O at 2.21, O at 2.21, O at 2.24, O at 2.26, O at 2.29, O at 2.82 Å"}, {"atom": "O71", "spin": 0.1, "from_the_added_atom_angstrom": 2.3, "bonds": "Al at 1.78, Al at 1.94, Hf at 2.29, Zr at 2.29 Å"}], "other_minima": [{"uncorrected_energy_over_this_in_hse06_ev": 0.13, "unpaired_electrons": 0}], "unpaired_electrons_tried_in_either_method": [0, 2], "starts": {"HSE06": 2, "r²SCAN": 12}, "largest_force_ev_per_angstrom": 0.011, "relaxed_positions_of_atoms_that_moved_over_0.15_angstrom": {"Al8": [2.58, 7.44, 4.7], "Al11": [8.1, 2.23, 3.27], "Al12": [4.66, 2.02, 3.27], "Al17": [-0.43, 1.52, 5.15], "Al19": [2.99, 4.67, 3.31], "Al23": [1.25, 2.13, 2.51], "Al27": [0.65, 5.36, 6.24], "Hf35": [9.59, 9.81, 1.77], "O52": [0.97, 6.42, 4.87], "O54": [2.81, 1.59, 3.28], "O55": [4.59, 3.92, 3.35], "O57": [2.1, 4.13, 4.78], "O61": [9.97, 4.19, 5.44], "O66": [8.59, 1.53, 4.83], "O68": [3.52, 6.34, 3.55], "O71": [1.75, 3.98, 2.24], "O78": [6.44, 2.03, 3.72], "O82": [0.82, 0.3, 2.39], "O97": [8.83, 3.77, 2.81], "O107": [0.21, 2.5, 3.88], "Zr112": [10.78, 4.36, 3.41]}}]}